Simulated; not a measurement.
{"title": "Selective deposition: binding and first reactions of TiCl₄ [titanium tetrachloride] on TiN(111), with a full layer of O in the places of the next N, and H on one O in three", "notation": "A star marks what is bound to the surface.", "series": [{"series": "Selective deposition: TiCl₄ [titanium tetrachloride] on each surface", "what_changes": "the surface"}, {"series": "Selective deposition: each precursor on TiN(111), with a full layer of O in the places of the next N, and H on one O in three", "what_changes": "the precursor"}], "method": {"slab": "The slab was cut from the bulk crystal, with 7 atomic layers, of which 4 are Ti. The lowest 3 are held at the bulk's places. A held layer of O covers its back. For this record DFT relaxed all but the 48 held atoms of the slab's 112 (Ti₄₈N₃₆H₄O₂₄), in a periodic cell of 10.35 by 10.35 Å at 120° (0.93 nm²) that is 27.5 Å high.", "dft": "Plane-wave PAW DFT, with a cutoff of 540 eV (around which the plane waves fade out), a 3×3 mesh of k-points shifted from Γ by 0.5 and 0.5 of a step, Gaussian smearing of 0.2 eV and a dipole correction. Each gas is one molecule in a box, at the same cutoff. Structures were converged on r²SCAN+rVV10's own forces, to 0.03 eV/Å unless a doubt says otherwise, by our optimiser, in which a learned potential only chooses the next point. Each energy is then a single point with a search for lower electronic states, magnetic ones included. The values in optB88-vdW, rev-vdW-DF2 and RPBE are such single points on r²SCAN+rVV10's structures, and not those methods' own minima or saddles. RPBE has no dispersion term, so can put a state that dispersion binds, as it does a large adsorbed molecule, far too high.", "search_for_poses": "Poses of the whole molecule were proposed by the learned potential PET-MAD-S 1.6.0 and another learned potential, from 208 starts and by brief heating. DFT relaxed 6 of the lowest. The bound state is the lowest that stayed whole, of those and of the reactions' own starts, and a lower one may exist.", "search_for_reactions": "The sorts of reaction were chosen by rule, from the molecule's groups and the face's sites. Each was searched with the potential PET-MAD (PET-MAD-S 1.6, learned from r²SCAN without spin), with D3(BJ) added, from many docked starts at a few sites of each kind and from the lowest poses, by climbing from half-made bonds and by driving them. DFT followed the likeliest paths of the likeliest sorts, going by their tops and by how firmly their products are held. A product is its own path's, and a lower one may lie at another site. A saddle has a negative curvature in DFT, and was followed down on both sides. No barrier was searched for between the gas, the bound state and a path's own start. A lower path, or another reaction altogether, may exist.", "warnings": "The optimiser's points go through the program's interface for dynamics, which can warn of a trajectory's energy whenever the search jumps to an unrelated structure. A real change of electronic state at a given structure shows against its single point, and is then listed as a doubt.", "states": "All of these are r²SCAN+rVV10's, unless a key names another method. An atom's number is its place in the cell, and a bonded neighbour is any atom within about 1.3 times the sum of the covalent radii, which at a saddle can be a mere contact. Energies count from the surface before the step, with any arriving gas far away. An imaginary wavenumber is from DFT's curvature along a direction that the optimiser's model gave, so its size is a lower limit. Where a molecule has no bound empty level, its LUMO is a state of its box. The dipole is the whole cell's, and is positive where its positive end is on top. Lists of vibrations hold the other atoms still, and so can give a smaller imaginary one. Positions are those of the molecule and the atoms that hold it, with the vacuum along +z."}, "known_errors": ["This method's transition states missed our check against measurements: r²SCAN+rVV10 put 18 of 19, mostly of small molecules on silicon and metals, lower against the gas than experiments do, and was off by 0.38 eV on average (76% of their mean size, or 3.7 decades in a rate at 250 °C), and rev-vdW-DF2 by 0.30 eV (59%). A second check judged r²SCAN+rVV10's mean errors by pass marks that we fixed beforehand. Its measurements are mostly of small molecules, and its desorptions mostly of weakly bound ones, near 200 K. The 55 free-energy barriers to desorption from metals were 22% off, mostly too high, which passes, but is no better than guessing one value for all (rev-vdW-DF2 was 30% off, mostly too low, and misses). Without Au and Ag r²SCAN+rVV10's error is 32%, which would miss. The 31 on bare oxides and graphite were 18% off, which passes (rev-vdW-DF2 was 29% off, and misses). The 20 prefactors of desorption were 1.5 decades off, mostly too high, which only just passes, but is no better than guessing one value for all. The 16 free-energy barriers to a first reaction on metals were 26% off, mostly too low, which misses (rev-vdW-DF2 was 26% off, mostly too low, and misses). The 14 free-energy barriers to a layer's decomposition on metals were 51% off, mostly too high, which misses, and is no better than guessing one value for all (rev-vdW-DF2 was 50% off, and misses). The worst was four times too high, in a perfect layer that left its fragments no free site, and 3 more layers gave no value. The 10 chances that a precursor reacts at a collision were 4.2 decades off, too high in 8, which misses, and is no better than guessing one value for all (rev-vdW-DF2 was 4.0 decades off, too high in 8, and misses). About half of those references are our estimates from the dose that saturates a face, whereas the calculation is for its best site. The 12 chances that H₂ or CH₄ reacts at a collision with a metal were 1.6 decades off, too high in 12, which passes (rev-vdW-DF2 was 1.0 decades off, too high in 10, and passes). The 43 full layers' densities were 27% off, which misses. On metals the outcome was right for 42 of 43 molecules that react on heating, and 18 of 27 that leave whole, which misses. Another 5 of its slowest cases hadn't ended. No rate was checked for a precursor of Mo, Ru or Hf, on a native oxide, or for any precursor on a layer.", "In r²SCAN+rVV10, 39 bound states moved by 0.02 eV on average (1% of the binding), and by 0.2 eV at most. The tops of 34 fastest reactions moved by 0.11 eV (11% of the barrier): four were lower by 0.1 to 0.5 eV, and three were higher, the worst by 0.8 and 1.2 eV. Once a slower reaction's top fell by 0.5 eV, which made it the fastest. Both searches share their potentials and their rules for sites, so they can miss the same path.", "Outside the rates, energies are electronic ones, extrapolated to no smearing, with no zero-point, thermal or entropy terms and no spin–orbit coupling. They hold for this slab and coverage, and the slab's size wasn't varied for this case.", "The face is one ideal slab, without steps, defects or impurities other than any that its description names, and it carries one such molecule in each cell.", "These are calculated steps on ideal slabs, and no forecast of whether or where a film grows, even where the methods agree. A rule that we built on such steps called 22 of 50 published cases of selective deposition rightly (44%), where always saying “no selectivity” gets 25.", "Our oxidised TiN ends in a closed, ordered layer, in which each O is bonded to three Ti, with no terminal OH or open Ti. In r²SCAN+rVV10 at 250 °C, eight inhibitors reacted 3 to 26 decades more slowly on it than on our amorphous TiO₂, so a real, disordered oxide on TiN may be far more reactive."], "doubts": ["The full, ordered layer is an idealised ending."], "binding": {"value": {"quantity": "adsorption energy, which is negative where it binds. With its sign turned it's the barrier to desorption, if none lies in the way of adsorption", "eV": {"r²SCAN+rVV10": -0.91, "optB88-vdW": -0.91, "rev-vdW-DF2": -0.73, "RPBE": 0.6}, "agreement": "The slab's 3 methods with dispersion agree on the sign, and span 0.18 eV, or 20% of r²SCAN+rVV10's value. RPBE, without dispersion, has the opposite sign to r²SCAN+rVV10."}, "relaxed_poses_above_the_lowest_in_r²SCAN+rVV10_eV": "0.00, 0.12, 0.12, 0.13, 0.13, 0.23. These are the relaxations' own energies, before any search for a lower magnetic state.", "held_by": "1 bond between its Ti and the face's O and 3 hydrogen bonds between its Cl and the face's H", "shortest_distances_Å": {"its Ti to the face's O": 1.9, "its Cl to the face's H": 1.99}, "its_most_stretched_bond": "Ti–Cl, by 7%", "states": {"the surface alone": {"bonded_neighbours_Å": {"H97": "O96 0.96", "O98": "Ti82 1.97, Ti84 1.97, Ti73 1.97"}, "bader_charges_e": {"H97": 0.61, "O98": -1.23}, "work_function_eV": 3.53, "dipole_e_Å": 1.23}, "the free molecule": {"bonded_neighbours_Å": {"Ti113": "Cl117 2.17, Cl115 2.17, Cl114 2.17, Cl116 2.17", "Cl116": "Ti113 2.17"}, "bader_charges_e": {"Ti113": 2.03, "Cl116": -0.51}, "homo_lumo_gap_eV": {"r²SCAN+rVV10": 4.07}}, "the bound molecule": {"bonded_neighbours_Å": {"H97": "O96 0.99", "O98": "Ti113 1.90, Ti73 2.14, Ti82 2.15, Ti84 2.15", "Ti113": "O98 1.90, Cl114 2.24, Cl116 2.32, Cl115 2.32, Cl117 2.32", "Cl116": "Ti113 2.32"}, "bader_charges_e": {"H97": 0.63, "O98": -1.31, "Ti113": 2.11, "Cl116": -0.58, "sum over the atoms from the gas": -0.17}, "work_function_eV": 5.64, "dipole_e_Å": 0.14}}, "vibrations": {"method": "r²SCAN+rVV10, harmonic, with imaginary wavenumbers written as negative", "moving_atoms": "H3Cl4OTi", "zero_point_energy_less_the_reactants_eV": -0.02, "wavenumbers_per_cm": [3134, 3111, 3032, 859, 852, 846, 808, 752, 747, 564, 421, 374, 359, 343, 339, 250, 231, 208, 182, 179, 142, 131, 122, 88, 60, 43, 33]}, "positions_Å": "Ti73 5.99 7.48 14.24; Ti82 3.46 5.93 14.23; Ti84 6.07 4.51 14.24; O96 5.17 2.98 15.35; H97 5.17 3.08 16.33; O98 5.17 5.99 15.52; Ti113 5.18 6.03 17.43; Cl114 5.18 8.17 18.08; Cl115 2.91 6.02 17.92; Cl116 5.18 3.84 18.18; Cl117 7.45 6.02 17.92"}, "reactions": [{"sort": "exchange of its Cl with the face's O–H", "equation": "O–H* + TiCl₄ → O–TiCl₃* + HCl", "reacting_bonds": {"where_the_path's_search_began": "at an O atom bonded to three Ti, with the proton of a neighbour, an OH bonded to three Ti", "bonds_to_form": ["H94–Cl115", "Ti113–O98"], "bonds_to_break": ["O93–H94"], "bonds_free_to_break_or_stay": ["Ti113–Cl115"]}, "outcome": "One saddle was found on the path. The product has a lower form, which DFT relaxed from another start, and the way to it wasn't calculated. DFT relaxed another start at this site to a minimum with the by-product still adsorbed, and that gives the products on the surface. No way to it was joined.", "doubts": ["Some of these results are doubtful; see the notes after them."], "values": [{"quantity": "barrier, from the bound molecule to the highest saddle", "eV": {"r²SCAN+rVV10": 0.56, "optB88-vdW": 0.47, "rev-vdW-DF2": 0.49, "RPBE": 0.38}, "agreement": "The slab's 3 methods with dispersion span 0.09 eV, or 16% of r²SCAN+rVV10's value."}, {"quantity": "energy of the highest saddle, from the reactants apart", "eV": {"r²SCAN+rVV10": -0.36, "optB88-vdW": -0.44, "rev-vdW-DF2": -0.23, "RPBE": 0.98}, "agreement": "The slab's 3 methods with dispersion agree on the sign, and span 0.21 eV, or 58% of r²SCAN+rVV10's value. RPBE, without dispersion, has the opposite sign to r²SCAN+rVV10."}, {"quantity": "reaction energy with all the products on the surface, from the reactants apart", "eV": {"r²SCAN+rVV10": -0.68, "optB88-vdW": -0.78, "rev-vdW-DF2": -0.58, "RPBE": 0.47}, "agreement": "The slab's 3 methods with dispersion agree on the sign, and span 0.20 eV, or 29% of r²SCAN+rVV10's value. RPBE, without dispersion, has the opposite sign to r²SCAN+rVV10."}, {"quantity": "reaction energy with the by-product in the gas, from the reactants apart", "eV": {"r²SCAN+rVV10": -0.28, "optB88-vdW": -0.35, "rev-vdW-DF2": -0.2, "RPBE": 0.46}, "agreement": "The slab's 3 methods with dispersion agree on the sign, and span 0.15 eV, or 54% of r²SCAN+rVV10's value. RPBE, without dispersion, has the opposite sign to r²SCAN+rVV10."}, {"quantity": "the same, with the product in its settled form", "eV": {"r²SCAN+rVV10": -0.66, "optB88-vdW": -0.65, "rev-vdW-DF2": -0.52, "RPBE": 0.5}, "agreement": "The slab's 3 methods with dispersion agree on the sign, and span 0.14 eV, or 21% of r²SCAN+rVV10's value. RPBE, without dispersion, has the opposite sign to r²SCAN+rVV10."}, {"quantity": "desorption energy of the by-product, which includes the surface's relaxation afterwards, with no barrier searched for", "eV": {"r²SCAN+rVV10": 0.4, "optB88-vdW": 0.43, "rev-vdW-DF2": 0.38, "RPBE": -0.01}, "agreement": "The slab's 3 methods with dispersion agree on the sign, and span 0.05 eV, or 12% of r²SCAN+rVV10's value."}], "states": [{"state": "the path's start", "is": "a minimum", "energy_eV": -0.91, "lengths_Å": {"H94–Cl115": 2.07, "Ti113–O98": 1.9, "O93–H94": 0.99, "Ti113–Cl115": 2.32}, "bonded_neighbours_Å": {"O93": "H94 0.99, Ti79 2.09, Ti83 2.10, Ti82 2.11", "H94": "O93 0.99", "O98": "Ti113 1.90, Ti73 2.14, Ti82 2.15, Ti84 2.15", "Ti113": "O98 1.90, Cl114 2.24, Cl115 2.32, Cl116 2.32, Cl117 2.32", "Cl115": "Ti113 2.32"}, "bader_charges_e": {"O93": -1.33, "H94": 0.63, "O98": -1.31, "Ti113": 2.11, "Cl115": -0.58, "sum over the atoms from the gas": -0.17}, "work_function_eV": 5.64, "dipole_e_Å": 0.15}, {"state": "the saddle", "is": "a saddle", "energy_eV": -0.36, "lengths_Å": {"H94–Cl115": 1.33, "Ti113–O98": 1.86, "O93–H94": 1.66, "Ti113–Cl115": 3.19}, "angles_deg": {"O93–H94–Cl115": 165, "Ti113–Cl115–H94": 78, "Cl115–Ti113–O98": 99}, "imaginary_wavenumber_per_cm": 77, "bonded_neighbours_Å": {"O93": "Ti83 1.99, Ti79 1.99, Ti82 2.02", "H94": "Cl115 1.33", "O98": "Ti113 1.86, Ti73 2.15, Ti84 2.16, Ti82 2.17", "Ti113": "O98 1.86, Cl114 2.20, Cl117 2.23, Cl116 2.24", "Cl115": "H94 1.33"}, "bader_charges_e": {"O93": -1.26, "H94": 0.4, "O98": -1.31, "Ti113": 2.05, "Cl115": -0.42}, "work_function_eV": 5.06, "dipole_e_Å": 0.44}, {"state": "the path's end", "is": "a minimum", "energy_eV": -0.51, "lengths_Å": {"H94–Cl115": 1.29, "Ti113–O98": 1.84, "O93–H94": 2.46, "Ti113–Cl115": 4.83}, "bonded_neighbours_Å": {"O93": "Ti83 1.96, Ti79 1.97, Ti82 1.99", "H94": "Cl115 1.29", "O98": "Ti113 1.84, Ti73 2.14, Ti84 2.15, Ti82 2.16", "Ti113": "O98 1.84, Cl114 2.18, Cl117 2.21, Cl116 2.21", "Cl115": "H94 1.29"}, "bader_charges_e": {"O93": -1.23, "H94": 0.32, "O98": -1.31, "Ti113": 2.04, "Cl115": -0.32}, "work_function_eV": 4.95, "dipole_e_Å": 0.5}, {"state": "the surface after the step", "is": "a minimum", "lengths_Å": {"Ti113–O98": 1.85}, "bonded_neighbours_Å": {"O93": "Ti79 1.94, Ti83 1.94, Ti82 1.99", "O98": "Ti113 1.85, Ti82 2.15, Ti73 2.15, Ti84 2.15", "Ti113": "O98 1.85, Cl114 2.18, Cl117 2.22, Cl116 2.23"}, "bader_charges_e": {"O93": -1.21, "O98": -1.31, "Ti113": 2.03}, "work_function_eV": 4.79, "dipole_e_Å": 0.58}, {"state": "the leaving gas", "is": "a molecule of HCl", "lengths_Å": {"H94–Cl115": 1.28}, "bonded_neighbours_Å": {"H94": "Cl115 1.28", "Cl115": "H94 1.28"}, "bader_charges_e": {"H94": 0.29, "Cl115": -0.29}, "homo_lumo_gap_eV": {"r²SCAN+rVV10": 7.77}}, {"state": "the settled product", "bonded_neighbours_Å": {"O93": "Ti79 1.94, Ti82 1.96, Ti83 1.97", "O98": "Ti73 2.03, Ti84 2.04, Ti82 2.04, Ti113 2.17", "Ti113": "O100 2.08, O85 2.08, O98 2.17, Cl116 2.21, Cl117 2.31, Cl114 2.31"}, "bader_charges_e": {"O93": -1.2, "O98": -1.3, "Ti113": 2.15}, "work_function_eV": 5.57, "dipole_e_Å": 0.18}, {"state": "the products together on the surface", "bonded_neighbours_Å": {"O93": "Ti83 1.94, Ti79 1.94, Ti82 1.98", "H94": "Cl115 1.32", "O98": "Ti113 1.85, Ti73 2.15, Ti84 2.15, Ti82 2.16", "Ti113": "O98 1.85, Cl114 2.17, Cl116 2.21, Cl117 2.21", "Cl115": "H94 1.32"}, "bader_charges_e": {"O93": -1.21, "H94": 0.4, "O98": -1.31, "Ti113": 2.06, "Cl115": -0.44}, "work_function_eV": 5.0, "dipole_e_Å": 0.47}], "vibrations_at_its_top": {"method": "r²SCAN+rVV10, harmonic, with imaginary wavenumbers written as negative", "moving_atoms": "HCl4O2Ti", "zero_point_energy_less_the_reactants_eV": -0.09, "wavenumbers_per_cm": [2262, 669, 594, 570, 478, 444, 405, 401, 389, 374, 337, 321, 208, 167, 157, 127, 124, 119, 110, 84, 53, 42, 37, -74]}, "positions_Å": {"the saddle": "Ti73 5.99 7.48 14.22; Ti79 0.84 7.47 14.29; Ti82 3.42 5.96 14.24; Ti83 3.45 8.97 14.33; Ti84 6.07 4.51 14.23; O93 2.57 7.47 15.28; H94 2.18 6.92 16.80; O98 5.17 5.99 15.53; Ti113 5.19 6.02 17.39; Cl114 4.76 8.01 18.21; Cl115 2.05 6.20 17.90; Cl116 4.63 4.03 18.24; Cl117 7.35 5.96 17.96", "the surface after the step": "Ti73 5.99 7.49 14.21; Ti79 0.86 7.46 14.34; Ti82 3.41 5.96 14.25; Ti83 3.45 8.97 14.33; Ti84 6.07 4.51 14.22; O93 2.59 7.48 15.23; O98 5.16 5.98 15.49; Ti113 5.05 6.03 17.33; Cl114 3.09 6.53 18.13; Cl116 5.60 4.05 18.19; Cl117 6.52 7.48 18.17"}, "notes_on_the_results": {"doubts": ["The single point of the saddle has a force of 0.20 eV/Å, where the run that made its structure had 0.02.", "The single point of the path's end has a force of 0.16 eV/Å, where the run that made its structure had 0.02.", "The single point of the surface after the step has a force of 0.22 eV/Å, where the run that made its structure had 0.02."]}}], "rates": {"about": "Rates are by transition-state theory, from each named method's energies on r²SCAN+rVV10's structures, with a value for each temperature. The spread is the range of the methods' logarithms. rev-vdW-DF2 and optB88-vdW are close kin, so their agreement shows little. Gases are ideal, with their translation, rigid rotation, symmetry number and spin. Calculated vibrations are r²SCAN+rVV10's harmonic ones, of the whole molecule and of the surface's light atoms that it engages. A small imaginary one counts as real, and any under 50 cm⁻¹ is raised to that. Every site is taken to cover 0.2 nm², to match the calculated one, to ignore its neighbours and to trap each molecule that strikes it while it's empty. Desorption follows from that by detailed balance. “At once” marks a constant over kT/h, about 10¹³ s⁻¹, where this theory fails and no spread is given. A reaction's rate is how fast an unreacted site is converted for good, if that were its only reaction. A product can fall back until its by-product leaves, or until a further step uses it up, which is assumed to take a second. Only the time that a site spends unreacted is counted, so a rate can exceed that step's. The rate includes the wait for a molecule, so it can't exceed the collisions, and methods that all reach that limit may still differ on the barrier. Tunnelling, other conformers and a weakly bound molecule's free gliding are left out, so the spread isn't the whole error. These are single steps on an ideal face, and not rates of growth.", "celsius": [150, 250, 350, 450], "gas_pressure_Pa": 10, "log10_collisions_with_a_site_per_second": [4.3, 4.2, 4.2, 4.2], "the_whole_molecule": {"vibrations": "calculated", "entropy_of_adsorption_J_per_mol_K_at_250_C_and_1_bar": -186, "desorption": {"log10_prefactor_per_second_at_250_C": 17.7, "arrhenius_activation_energy_eV_at_250_C": {"r²SCAN+rVV10": 0.87, "rev-vdW-DF2": 0.69, "optB88-vdW": 0.87}, "log10_rate_constant_per_second": {"r²SCAN+rVV10": [7.3, 9.3, 10.7, 11.6], "rev-vdW-DF2": [9.6, 11.1, 12.2, 12.9], "optB88-vdW": [7.4, 9.4, 10.7, 11.6], "spread": [2.3, 1.8, 1.5, 1.3]}}, "log10_share_of_sites_taken_if_it_did_not_react": {"r²SCAN+rVV10": [-3.0, -5.1, -6.5, -7.5], "rev-vdW-DF2": [-5.3, -6.9, -8.0, -8.8], "optB88-vdW": [-3.1, -5.1, -6.5, -7.5], "spread": [2.3, 1.8, 1.5, 1.3]}}, "reactions": [{"equation": "O–H* + TiCl₄ → O–TiCl₃* + HCl", "vibrations": "calculated", "over_its_transition_state_from_the_bound_molecule": {"log10_prefactor_per_second_at_250_C": 13.8, "arrhenius_activation_energy_eV_at_250_C": {"r²SCAN+rVV10": 0.53, "rev-vdW-DF2": 0.47, "optB88-vdW": 0.44}, "log10_rate_constant_per_second": {"r²SCAN+rVV10": [7.5, 8.7, 9.6, 10.2], "rev-vdW-DF2": [8.3, 9.3, 10.1, 10.6], "optB88-vdW": [8.6, 9.6, 10.3, 10.8], "spread": [1.1, 0.9, 0.7, 0.6]}}, "log10_reverse_rate_constant_per_second": {"r²SCAN+rVV10": [8.0, 8.8, 9.3, 9.6], "rev-vdW-DF2": [7.8, 8.5, 9.1, 9.5], "optB88-vdW": [7.8, 8.6, 9.1, 9.5], "spread": [0.2, 0.3, 0.2, 0.1]}, "desorption_of_its_by_product": {"log10_prefactor_per_second_at_250_C": 14.9, "arrhenius_activation_energy_eV_at_250_C": {"r²SCAN+rVV10": 0.33, "rev-vdW-DF2": 0.3, "optB88-vdW": 0.35}, "log10_rate_constant_per_second": {"r²SCAN+rVV10": [11.0, 11.7, 12.2, 12.6], "rev-vdW-DF2": [11.3, 12.0, 12.4, 12.7], "optB88-vdW": [10.7, 11.5, 12.0, 12.4], "spread": [0.6, 0.5, 0.4, 0.3]}}, "log10_chance_that_a_colliding_molecule_reacts_before_it_leaves": {"r²SCAN+rVV10": [-0.2, -0.7, -1.1, -1.5], "rev-vdW-DF2": [-1.3, -1.8, -2.1, -2.3], "optB88-vdW": [0.0, -0.2, -0.6, -0.9], "spread": [1.3, 1.6, 1.5, 1.4]}, "log10_rate_per_site_per_second": {"r²SCAN+rVV10": [4.1, 3.5, 3.1, 2.7], "rev-vdW-DF2": [3.0, 2.4, 2.1, 1.8], "optB88-vdW": [4.2, 4.0, 3.6, 3.2], "spread": [1.2, 1.6, 1.5, 1.4]}}]}, "run_times": ["placing of the adsorbate's starts, by geometry alone: 2 s on 4 vCPUs (Intel Xeon).", "relaxations with a learned potential, and not DFT, 2 runs (117 atoms): 3 to 24 s each on one shared H100.", "anneals by molecular dynamics, and relaxations with a learned potential, and not DFT, 2 runs (115 to 117 atoms): 28 to 32 s each on one shared H100.", "search for poses with the learned potential PET-MAD-S 1.6.0 and D3 (117 atoms): 857 s on 16 vCPUs (AMD EPYC).", "r²SCAN+rVV10 relaxation, with the learned potential PET-MAD choosing the steps, 12 runs (112 to 117 atoms): 134 to 696 s each on 16 vCPUs (AMD EPYC, Intel Xeon).", "r²SCAN+rVV10 single point, with a search for lower electronic states, 10 runs (112 to 117 atoms): 494 to 1,708 s each on 16 vCPUs (AMD EPYC, Intel Xeon).", "r²SCAN+rVV10 relaxation of a molecule in the DFT code, with the learned potential PET-MAD choosing the steps, 2 runs (2 to 5 atoms): 12 to 18 s each on 8 vCPUs (AMD EPYC).", "r²SCAN+rVV10 single point of a molecule in the DFT code, with a search for lower electronic states, 2 runs (2 to 5 atoms): 15 to 29 s each on 8 vCPUs (AMD EPYC).", "search for the step's paths with the learned potential PET-MAD and D3(BJ) (117 atoms): 2,021 s on 32 vCPUs (AMD EPYC).", "r²SCAN+rVV10 search for saddles and their ends in the DFT code, with the learned potential PET-MAD choosing the steps (117 atoms): 1,047 s on 32 vCPUs (Intel Xeon).", "rev-vdW-DF2 single point of a molecule in the DFT code, with a search for lower electronic states, 2 runs (2 to 5 atoms): 19 to 26 s each on 8 vCPUs (AMD EPYC, Intel Xeon).", "optB88-vdW single point of a molecule in the DFT code, with a search for lower electronic states, 2 runs (2 to 5 atoms): 17 to 24 s each on 8 vCPUs (AMD EPYC, Intel Xeon).", "RPBE single point of a molecule in the DFT code, with a search for lower electronic states, 2 runs (2 to 5 atoms): 14 to 20 s each on 8 vCPUs (Intel Xeon).", "rev-vdW-DF2 single point, with a search for lower electronic states, 4 runs (112 to 117 atoms): 332 to 745 s each on 16 vCPUs (AMD EPYC, Intel Xeon).", "optB88-vdW single point, with a search for lower electronic states, 4 runs (112 to 117 atoms): 296 to 922 s each on 16 vCPUs (AMD EPYC, Intel Xeon).", "RPBE single point, with a search for lower electronic states, 4 runs (112 to 117 atoms): 345 to 645 s each on 16 vCPUs (AMD EPYC, Intel Xeon).", "rev-vdW-DF2 single points on 4 structures in the DFT code, with a search for lower electronic states (117 atoms): 2,117 s on 16 vCPUs (AMD EPYC).", "optB88-vdW single points on 4 structures in the DFT code, with a search for lower electronic states (117 atoms): 2,018 s on 16 vCPUs (AMD EPYC).", "RPBE single points on 4 structures in the DFT code, with a search for lower electronic states (117 atoms): 1,707 s on 16 vCPUs (AMD EPYC).", "r²SCAN+rVV10 force constants by finite differences in the DFT code, 14 runs (112 to 117 atoms): 908 to 5,010 s each on 16 vCPUs (AMD EPYC, Intel Xeon).", "r²SCAN+rVV10 force constants by finite differences in the DFT code, 2 runs (2 to 5 atoms): 97 to 103 s each on 8 vCPUs (AMD EPYC, Intel Xeon)."]}